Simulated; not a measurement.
{"formula": "Sc2VIr5B2", "space_group": "P4/mbm", "property": "surface energy and work function", "of": {"face": "(1 0 0)", "terminations": ["half a plane of B, with Sc at 0.51 Å beneath it as cut", "half a plane of B, with Ir at 0.49 Å beneath it as cut"]}, "method": {"name": "r²SCAN on a slab", "program": "dft"}, "notes": ["Those differ slightly, which adds to the error of any difference between the runs, and can by itself fail a check.", "The cut leaves half of one plane on each side, and a face that ends in a whole plane can have very different values.", "The cut breaks 20.9 Sc–Ir (2.80 to 2.95 Å), 13.9 Ir–Ir (2.72 to 3.04 Å), 10.4 Ir–B (2.19 to 2.23 Å), 8.7 Sc–B (2.66 to 2.85 Å), 7.0 Sc–V (3.45 Å) and 7.0 V–Ir (2.64 Å) bonds per nm², for the two new faces together.", "The slab's two sides differ, so its energy and stress are their means, and any pair of numbers is in the order of the terminations.", "The slab is bare and stoichiometric. A learned potential (PET-OMat) chose its cut and starting positions, from which r²SCAN relaxed it, with its middle held.", "The values leave out spin–orbit coupling.", "The remaining notes are on the crystal's structure and ground state.", "r²SCAN can give a metal moments that are too large, or that the real one lacks, and can choose the wrong order."], "caution": "Some of these results are doubtful; see the notes after them.", "structure": {"cell": {"a": 9.37, "c": 3.065}, "sites": [["Sc", "4g", 0.1765, 0.6765, 0], ["V", "2a", 0, 0, 0], ["Ir", "2c", 0, 0.5, 0.5], ["Ir", "8j", 0.0706, 0.2184, 0.5], ["B", "4g", 0.3775, 0.8775, 0]], "relaxed_in": "r²SCAN", "starting_structure": "a measured one from the Crystallography Open Database", "slab": {"atoms": 80, "thickness_A": 18.7, "surface_cell": {"a": 6.13, "b": 9.37, "gamma": 90.0}}}, "values": {"mean_surface_energy_J_per_m2": null, "work_function_eV": null}, "ground_state": {"method": "r²SCAN", "program": "dft", "energy_above_hull_meV_per_atom": 19, "magnetic_order": "antiferromagnetic"}, "notes_on_the_results": {"notes": ["The slab, or the cell that it's set against, may not have kept the crystal's state of spins and orbitals. So its figures are unreliable, and none is given as a value."], "on_the_method": {"known_error": "None applies, since it gives no value."}}, "run_times": {"this_property": ["The learned potential PET-OMat, first guess at the structure, which DFT may not use (20 atoms): 10 s on 4 vCPUs (AMD EPYC).", "The learned potential PET-OMat, screening and relaxations of candidate slabs, 4 runs: from 62 s (at most 111 atoms, 2 faces) to 2.1 min (at most 96 atoms, 1 face) on 16 vCPUs, summing to 6.3 min.", "r²SCAN relaxation in a fixed cell, 2 runs (100 atoms, 12 k-points, spin-polarised, cell with vacuum, 7 steps): 19 to 29 s each on one H100 GPU.", "r²SCAN single point (100 atoms, 30 k-points, spin-polarised, cell with vacuum): 2.7 min on one H100 GPU.", "r²SCAN single point (20 atoms, 930 k-points, spin-polarised): 8 s on one H100 GPU.", "r²SCAN single point (100 atoms, 30 k-points, spin-polarised, cell with vacuum): 8.7 min on 32 vCPUs (Intel Xeon).", "r²SCAN single point (20 atoms, 756 k-points, spin-polarised): 1.7 min on 16 vCPUs (Intel Xeon 6975P-C).", "r²SCAN relaxation in a fixed cell, 3 runs (40 atoms, spin-polarised, cell with vacuum): from 1.8 min (36 k-points, 7 steps) to 13 min (48 k-points, 6 steps) on 16 vCPUs, summing to 18 min.", "r²SCAN single point, 6 runs (spin-polarised): from 31 s (20 atoms, 900 k-points) to 13 min (80 atoms, 54 k-points, cell with vacuum) on 16 vCPUs, summing to 29 min.", "r²SCAN relaxation in a fixed cell (80 atoms, 24 k-points, spin-polarised, cell with vacuum, 7 steps): 2.9 h on 16 vCPUs (Intel Xeon).", "Together these used 66 vCPU-hours and 3.6 min of an H100.", "These runs were for 6 cuts of its faces together."]}}